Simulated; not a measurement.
{"formula": "BaCoTaO5", "space_group": "C2/c", "property": "refractive index and optical absorption", "method": {"name": "r²SCAN+U by independent particles, moved to HSE06's gap, without excitons, local fields, phonons or spin–orbit coupling", "program": "dft", "known_error": "We have no test on magnets, and in our tests on 54 other crystals with direct gaps over 1.2 eV, it missed the refractive index measured below the gap by 3% on average."}, "notes": ["In a magnet one shift for all transitions is crude, and those within an ion's own shell, which colour many such crystals, are missing.", "The onsets share the error of HSE06's gap. In our tests on 44 magnetic insulators of 3d metals, HSE06 missed the measured gap, mostly an edge of absorption, by 0.7 eV on average, and was usually too wide.", "The remaining notes are on the crystal's structure and ground state.", "In our tests on oxides, the gap in r²SCAN with a U missed measured ones by 0.5 eV on average, and was about as often too wide as too narrow.", "r²SCAN+U can choose the wrong magnetic order, or give one to a crystal that really has none."], "values": {"refractive_index_at_long_wavelengths": 2.1, "electronic_permittivity": 4.42, "refractive_index_at_589_nm": 2.21, "refractive_index_at_589_nm_by_polarisation": {"at 25° from c": 2.1, "along b": 2.25, "at 46° from a": 2.27}, "birefringence_at_long_wavelengths": 0.115, "birefringence_at_589_nm": 0.167, "abbe_number": 11, "onset_of_direct_absorption_at_1_per_μm_eV": 2.81, "onset_above_band_gap_eV": 0.09, "onset_of_direct_absorption_at_10_per_μm_eV": 3.38, "direct_absorption_at_589_nm_per_μm": 0, "efficiency_of_an_ideal_solar_cell_0.5_μm_thick_by_direct_absorption_percent": 6.2}, "structure": {"cell": {"a": 6.89, "b": 9.598, "c": 7.521, "beta": 111.81}, "sites": [["Ba", "4e", 0, 0.3307, 0.25], ["Co", "4e", 0, 0.6843, 0.25], ["Ta", "4a", 0, 0, 0], ["O", "4e", 0, 0.0562, 0.25], ["O", "8f", 0.0826, 0.1932, 0.5967], ["O", "8f", 0.1994, 0.438, 0.9126]], "relaxed_in": "r²SCAN+U (U = 2.3 eV on Co)", "starting_structure": "a calculated one from the Alexandria database"}, "ground_state": {"method": "r²SCAN+U", "program": "dft", "energy_above_hull_meV_per_atom": 82, "magnetic_order": "antiferromagnetic"}, "notes_on_the_results": {"notes": ["Every transition is moved up by 1.32 eV, which makes the least direct gap 2.81 eV, as in HSE06. The band gap in HSE06 is 2.72 eV, and without phonons nothing is absorbed between the two.", "The transition across r²SCAN+U's least direct gap is weak: its Kane energy 2|p|²/m is 0.04 eV, as a mean over polarisations. That is summed over the 2 transitions within about 0.03 eV of the lowest. No transition at that point up to 3.0 eV higher has a mean Kane energy of 1 eV.", "Some polarisation reaches 1 per μm at 2.81 eV, and at 3.26 eV all of them do, a spread of 0.45 eV. The first polarisation lies at 42° from a and the last at 25° from c, 85° apart. In between, the strongest absorption falls back to 1.2 per μm, at 3.20 eV.", "Up to 10 eV, the mean ε₂, smoothed by 0.1 eV, has peaks of 0.52 at 2.9 eV, 3.0 at 4.1 eV and 4.9 at 7.0 eV.", "Sunlight (AM1.5G) offers 3.8 mA/cm² above the band gap of 2.72 eV, of which a film 500 nm thick on a mirror, with no reflection at its front, absorbs 2.8 by direct transitions. With only the radiative loss of a perfect absorber with that gap, a film's efficiency would be 6.2%."]}, "run_times": {"this_property": ["HSE06 single point with band energies (32 atoms, 20 k-points, bands at 8 k-points, spin-polarised): 2.8 min on 16 vCPUs (AMD EPYC).", "r²SCAN+U single point with independent-particle optics (32 atoms, 90 k-points, 298 bands, k·p interpolation between the k-points, spin-polarised): 3.3 min on 16 vCPUs (AMD EPYC).", "r²SCAN+U single point with independent-particle optics (32 atoms, 90 k-points, 1 k-point for the optics, 102 empty bands, spin-polarised): 89 s on 16 vCPUs (AMD EPYC).", "Together these used 2.0 vCPU-hours."]}}